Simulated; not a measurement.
{"formula": "YFe4Al8", "space_group": "I4/mmm", "property": "surface energy and work function", "of": {"face": "(1 0 1)", "terminations": ["Al, with Fe2Al2 at 0.69 Å beneath it as cut", "Al, with YFe2Al2 at 1.20 Å beneath it as cut"]}, "method": {"name": "r²SCAN on a slab", "program": "dft", "known_error": "In our r²SCAN tests on four faces of Fe and Ni, work functions were 0.25 to 1.0 eV too low, and Fe's mean surface energy matched measurement; other magnets' are untested."}, "notes": ["The slab was started in the crystal's magnetic order, and no other was tried at the face.", "The surface stress is rough: in our test on one face of a metal, it went from 0.8 to 1.9 N/m with the mesh and the thickness.", "The moments are sizes, for each element's outermost atoms, however deep those lie. Each is within a sphere whose radius is about 0.4 of its atom's shortest bond, so a change in that bond at the face changes the value by that alone.", "The cut breaks 22.8 Al–Al (2.71 to 3.17 Å), 18.3 Fe–Al (2.52 to 2.64 Å), 11.4 Y–Al (2.98 to 3.16 Å), 4.6 Fe–Fe (2.50 Å) and 4.6 Y–Fe (3.33 Å) bonds per nm², for the two new faces together.", "The slab's two sides differ, so its energy and stress are their means, and any pair of numbers is in the order of the terminations.", "The slab is bare and stoichiometric. A learned potential (PET-OMat) chose its cut and starting positions, from which r²SCAN relaxed it, with its middle held. A reconstruction may have been missed, and no other thickness was tried.", "The remaining notes are on the crystal's structure and ground state.", "r²SCAN can give a metal moments that are too large, or that the real one lacks, and can choose the wrong order."], "structure": {"cell": {"a": 8.718, "c": 4.997}, "sites": [["Y", "2a", 0, 0, 0], ["Fe", "8f", 0.25, 0.25, 0.25], ["Al", "8i", 0.3416, 0, 0], ["Al", "8j", 0.2776, 0.5, 0]], "relaxed_in": "r²SCAN", "starting_structure": "a calculated one from the Materials Project", "slab": {"atoms": 39, "thickness_A": 13.0, "surface_cell": {"a": 6.65, "b": 6.65, "gamma": 81.9}}}, "values": {"mean_surface_energy_J_per_m2": 1.82, "work_function_eV": [4.28, 4.07], "mean_tensile_surface_stress_averaged_over_directions_N_per_m": 0.5, "outer_atoms_move_out_from_slab_middle_A": [{"Al": -0.22}, {"Al": -0.1}], "moment_within_spheres_of_topmost_atoms_μB": [{"Fe": 2.55}, {"Fe": 2.48}], "their_moment_within_spheres_in_the_crystal_μB": [{"Fe": 2.01}, {"Fe": 2.01}]}, "ground_state": {"method": "r²SCAN", "program": "dft", "energy_above_hull_meV_per_atom": 0, "magnetic_order": "ferromagnetic"}, "notes_on_the_results": {"notes": ["Another cut of this face gives 1.85 J/m², as the mean of its two sides."]}, "run_times": {"this_property": ["The learned potential PET-OMat, first guess at the structure, which DFT may not use (13 atoms): 8 s on 4 vCPUs (Intel Xeon).", "The learned potential PET-OMat, screening and relaxations of candidate slabs, 3 runs (at most 96 atoms): from 53 s (1 face) to 3.0 min (12 faces) on 16 vCPUs, summing to 4.8 min.", "r²SCAN relaxation in a fixed cell, 6 runs (spin-polarised, cell with vacuum): from 39 s (26 atoms, 64 k-points, 4 steps) to 3.6 min (26 atoms, 64 k-points, 5 steps) on 16 vCPUs, summing to 12 min.", "r²SCAN single point, 10 runs (spin-polarised): from 16 s (13 atoms, 11×11×11 k-mesh) to 3.1 min (26 atoms, 121 k-points, cell with vacuum) on 16 vCPUs, summing to 16 min.", "Together these used 8.8 vCPU-hours.", "These runs were for 6 cuts of its faces together."]}}